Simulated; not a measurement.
{"formula": "Y3AlO6", "space_group": "Cmc2_1", "property": "point defect", "of": {"defect": "Zr on Y's site", "site": ["Y", "4a", 0, 0.1032, 0]}, "method": {"name": "r²SCAN supercell at one k-point, searched from several starting structures in PBEsol, corrected for its size, and set against HSE06's band edges", "program": "VASP 6.6.1, with our DFT code for the band edges and the permittivity, and pydefect 0.10.1 for the correction", "known_error": "Twenty donors' levels were 0.15 eV from measured ones on average, but the seven deeper than 0.1 eV were 0.4 off and the worst 1.4; formation energies were 0.5 eV off for Schottky and Frenkel pairs, nearly all in halides, and a like calculation of neutral oxygen vacancies was 0.8 eV off."}, "notes": ["Each charge's spin was chosen at a k-point that splits degenerate levels, and in PBEsol unless another came close there, so a higher one may be the true one. Only the nearest neighbours are listed, so longer bonds may be left out. HSE06 often makes so wide a gap too narrow, by a few tenths of an eV or, in the widest, by over 2 eV, so levels may lie further from one edge or both than is given, and one just inside the true gap may be missed. The edges' error also passes into the formation energies of charged states, and of those with a shallow or localised carrier.", "The remaining notes are on the crystal's structure and ground state.", "The gap in r²SCAN is typically 20 to 30% too narrow, by our tests."], "caution": "Some of these results are doubtful; see the notes after them.", "structure": {"cell": {"a": 8.818, "b": 11.051, "c": 5.355}, "sites": [["Y", "4a", 0, 0.1032, 0], ["Y", "8b", 0.1927, 0.3941, 0.0447], ["Al", "4a", 0, 0.3056, 0.5813], ["O", "4a", 0, 0.2864, 0.2539], ["O", "4a", 0, 0.4548, 0.7065], ["O", "8b", 0.153, 0.238, 0.7453], ["O", "8b", 0.1605, 0.0157, 0.2738]], "relaxed_in": "r²SCAN", "starting_structure": "a calculated one from the Materials Project"}, "values": {"host_band_gap_eV": 6.08, "stable_charges": [1, 0], "further_charges_may_be_stable": true, "transition_levels": [{"charges": "+1/0", "above_valence_band_eV": null, "below_conduction_band_eV": null}], "formation_energy_with_fermi_level_at_valence_band_top_eV": {"+1": -3.68, "0": null}, "formation_energy_with_fermi_level_in_mid_gap_eV": -0.64, "growth_for_these_energies": {"favours_the_defect": "most", "chemical_potentials_from_elements_at_0_K_eV": {"Zr": -0.78, "Y": -1.68}, "in_equilibrium_with": ["the phases into which the crystal would decompose, in its place", "solid Y₂O₃ from the Materials Project", "solid YAlO₃ from the Materials Project", "solid ZrAl₂ from the Materials Project", "solid Y₄Zr₃O₁₂ from the Materials Project"]}, "unpaired_electrons": {"+1": 0, "0": 1}}, "ground_state": {"method": "r²SCAN", "program": "our DFT code", "energy_above_hull_meV_per_atom": 15, "magnetic_order": "none"}, "notes_on_the_results": {"notes": ["Charges from +1 to −3 were calculated, in a supercell of 80 atoms whose images lie 10.3 Å apart. There, at one mean-value k-point, away from Γ, VASP relaxed 24 defect structures with PBEsol, and then, with r²SCAN, the best at each charge that the defect held. A relaxation stops, often at its first step in the second functional, once it is predicted to gain under 4 meV more in the first or 8 meV in the second, and that gain is counted. One that runs out of steps may have up to 50 meV left. The size correction (after Kumagai and Oba) uses a static permittivity of 12.8 to 13.7 by axis. Of two sites it is on the one that is lowest at a charge of +1, by 0.11 eV in PBEsol. Its other charges were started only there, and on another site its levels may differ.", "Aligned by the mean electrostatic potential, HSE06's valence-band top lies 0.76 eV below r²SCAN's, and its conduction-band bottom 0.21 eV above r²SCAN's, whose gap is 5.10 eV with the supercell's settings. Unless it is said below, a deep level stays put while those edges move, so its depth changes by that edge's shift.", "The charges' crossing (+1/−3) lies 5.69 eV above the valence-band top.", "At a charge of +1, it has 7 O at 2.12 to 2.41 Å, where Y had 7 O at 2.26 to 2.44 Å. At a charge of −3, it has 7 O at 2.04 to 2.37 Å, where Y had 7 O at 2.26 to 2.44 Å. At a charge of 0 the defect has the localised electron. 78% of its orbital is on one Zr. The Zr's 7 bonds to O, of 2.12 to 2.41 Å, lengthen by between 0.04 and 0.10 Å.", "These energies put the crystal 15 meV per atom above its competing phases of other formulas, which is within the functional's error, so it is taken as level with them, which narrows the chemical potentials' range or fixes them.", "The following capture's numbers are only for information, and aren't settled, since the energy of one of its two charges isn't. At a charge of 0 the defect can capture a hole from the valence-band top, which frees 4.69 eV. The atoms then move, by 1.3 amu^½ Å in mass-weighted distance, and give 1.00 eV to phonons, so the emission peaks at 3.69 eV. Of that relaxation, 0.38 eV is the correction for the cell's size, mostly for the ions' polarisation beyond it. The motion and its forces are only those within the cell. By the forces that set off that motion, the phonons' mean energy is 69 meV, and so the Huang–Rhys factor is 14. That makes the band 0.62 eV wide at half its height in the cold, and 0.67 eV at 300 K. The two states' parabolas cross 3.4 eV up, which is the classical barrier to capture without light. Any error in HSE06's gap passes into these energies.", "Where Zr has a partly filled d or f shell, its levels are less sure, since r²SCAN misplaces such a shell. The spin isn't settled, since with two unpaired electrons the charge of −3 lies only about 0.15 eV higher than with none.", "At a charge of 0 the electron settles deeply on Zr, whose empty d levels r²SCAN may put far too low, so that charge's energy and levels aren't settled. Whether a charge more negative than 0 is stable isn't known, since that turns on an energy that this method can't give.", "These numbers aren't settled, and are only for information. With the Fermi level at the valence-band top, the formation energy came out at 1.01 eV at a charge of 0, 7.25 eV at −1, 13.08 eV at −2 and 19.06 eV at −3. A localised carrier's energy is from an orbital of the distorted cell without it, and moves with its band edge from r²SCAN to HSE06. Counted from the valence-band top, the runs put the level (+1/0) at 4.69 eV and the level (0/−3) at 6.02 eV.", "O₂ is taken as no richer than at 1000 K and 1 bar, and all else is at 0 K. With the Fermi level less than 3.68 eV above the valence-band top its energy is below zero, so it would form until it had pushed the Fermi level back.", "The remaining notes are on the crystal's structure and ground state.", "Learned potentials relaxed some other structures of this formula and put them higher, and DFT didn't calculate them, so one may still be lower."]}, "run_times": {"this_property": ["Our DFT code, r²SCAN single point (20 atoms, 48 k-points): 19 s on 4 vCPUs (Intel Xeon Platinum 8488C).", "Our DFT code, HSE06 single point with band energies (20 atoms, 36 k-points, bands at 5 k-points): 1.9 min on 16 vCPUs (AMD EPYC).", "Our DFT code, r²SCAN single point with band energies (20 atoms, 90 k-points, bands at 4 k-points): 14 s on 4 vCPUs (AMD EPYC 9R45).", "Our DFT code, r²SCAN DFPT Γ-point phonons, permittivity and Born charges with their ground state (20 atoms, 48 k-points, further k-points of its own for the field's response): 39 s on 16 vCPUs (AMD EPYC).", "pydefect, finite-size charge corrections, 33 runs: 2 to 3 s each on 4 vCPUs, summing to 74 s.", "Its runs, timed or not, include those on the perfect crystal, and any on an element, but not those behind its hull of competing phases."]}}